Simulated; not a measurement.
{"formula": "YAg3Ni4O12", "space_group": "Im-3", "property": "relaxed structure and formation energy", "method": {"name": "r²SCAN+U (U = 2.4 eV on Ni)", "program": "dft", "known_error": "On oxides and halides with a U in our tests, it missed measured formation enthalpies by 0.03 eV per atom and volumes by 1% on average. Its competing phases and elements may have used any of our builds. Put on one zero, their energies agreed within 0.13 meV per atom in nine of ten, but about one magnetic run in fifty ended in another state."}, "notes": ["A learned potential took the relaxation's first steps, and DFT finished it. No distortion of lower symmetry was looked for, except any that an order of spins or orbitals brings, so the crystal may be unstable against one.", "The hull is built from a list of measured and predicted phases of these elements, in the same method. Most of those were relaxed by a learned potential and then loosely by DFT, which in a few left the potential's cell as it was.", "The energies of the metals with a U, and of O₂, F₂ and Cl₂, each have a shift that is fitted to measured formation enthalpies.", "The states at the Fermi level are averaged over about 0.1 eV.", "The formation energy is relative to fcc Ag, hcp Y (ferromagnetic in r²SCAN, unlike the real metal; the moments lower that metal by about 40 meV per Y atom), Ni's fitted energy and O₂'s fitted energy.", "Our list of phases has no other structure of this formula, so none was compared.", "r²SCAN+U can choose the wrong magnetic order, or give one to a crystal that really has none."], "caution": "Some of these results are doubtful; see the notes after them.", "structure": {"cell": {"a": 7.373}, "sites": [["Ag", "6b", 0, 0.5, 0.5], ["Y", "2a", 0, 0, 0], ["Ni", "8c", 0.25, 0.25, 0.25], ["O", "24g", 0, 0.1782, 0.2931]], "relaxed_in": "r²SCAN+U (U = 2.4 eV on Ni)", "before_relaxation": {"source": "a calculated one from the Open Quantum Materials Database", "space_group": "Im-3", "cell": {"a": 7.362}, "sites": [["Ag", "6b", 0, 0.5, 0.5], ["Y", "2a", 0, 0, 0], ["Ni", "8c", 0.25, 0.25, 0.25], ["O", "24g", 0, 0.1798, 0.2917]]}}, "values": {"formation_energy_eV_per_atom": -1.083, "energy_above_hull_meV_per_atom": 0, "band_gap_eV": 0.0, "states_at_fermi_level_per_eV_per_atom": 0.15, "unenhanced_sommerfeld_coefficient_mJ_per_K2_per_mol_of_atoms": 0.35, "density_g_per_cm3": 6.96, "volume_Å3_per_atom": 10.02, "magnetic_order": "ferromagnetic", "kind_of_order_is_decided_in_this_method": true, "net_moment_μB_per_formula_unit": 4.0, "dimensions_of_bonding": 3, "is_polar": false, "nearest_neighbours_Å": {"Ni–O": 1.94, "Ag–O": 2.01, "Y–O": 2.53}, "neighbours": {"Ag": "8 O (4 at 2.01 and 4 at 2.82 Å) [AgO₄ square, angles 81 to 99°; 4 more O at 3.21 Å]", "Y": "12 O at 2.53 Å [YO₁₂ icosahedron]", "Ni": "6 O at 1.94 Å [NiO₆ octahedron, angles 87 to 93°]", "O": "2 Ni at 1.94 Å, 2 Ag at 2.01 and 2.82 Å and 1 Y at 2.53 Å"}, "shortest_distances_of_other_pairs_Å": {"Ag–Ni": 3.19, "Y–Ni": 3.19, "Ag–Ag": 3.69, "Ag–Y": 3.69, "Ni–Ni": 3.69}, "lowest_mixture_of_other_formulas": [{"formula": "YAg2O4", "space_group": "C2/c", "share_of_atoms": 0.35, "formation_energy_eV_per_atom": -1.589, "structure_is_by_analogy": true}, {"formula": "Ni7O8", "space_group": "Fm-3m", "share_of_atoms": 0.321, "formation_energy_eV_per_atom": -1.166, "structure_is_from": "our own calculations"}, {"formula": "AgNiO2", "space_group": "P6_3/mmc", "share_of_atoms": 0.2, "formation_energy_eV_per_atom": -0.76, "structure_is_from": "the Materials Project"}, {"formula": "O2", "share_of_atoms": 0.129}], "energy_above_that_mixture_meV_per_atom": 0}, "notes_on_the_results": {"notes": ["Through its 8 O, Ag shares edges with 4 Ag, 2 Y and 8 Ni, and corners with 4 Y. Through its 12 O, Y shares faces with 8 Ni, edges with 6 Ag, and corners with 12 Ag. Through its 6 O, Ni shares faces with 2 Y, edges with 6 Ag, and corners with 6 Ni (Ni–O–Ni 143°).", "The relaxed crystal is itself among the listed phases, one from OQMD.", "The Ni ions lie on a symmetry axis and, by a rough count from the net moment, may have their d level partly filled, and no run started from a Jahn–Teller distortion that alternates from ion to ion. So r²SCAN+U could have missed a gap that needs such a distortion, or an order of the orbitals or charges.", "Occupations of the d shells' natural orbitals, out of 1 for each spin, with U = 2.4 eV on Ni: Ni, majority 1.00, 0.99 × 2, 0.84 × 2 and minority 1.00, 0.99 × 2, 0.25 × 2.", "The electrons with a U may settle in several states, and this is the lowest that a search found in this cell.", "The crystal comes out as a metal with its U, which suits insulators: a U favours moments, and an order of charges or orbitals that would open a gap can be missed."]}, "run_times": {"relaxation_and_ground_state": ["The learned potential PET-OMat, first guess at the structure, which DFT may not use (20 atoms): 11 s on 4 vCPUs (AMD EPYC).", "r²SCAN+U single point, 21 runs (20 atoms): from 9 s (3×3×3 k-mesh, spin-polarised, light settings) to 1.7 min (4×4×4 k-mesh, spin-polarised) on 4 vCPUs (AMD EPYC), summing to 9.5 min.", "r²SCAN+U single point, 14 runs (spin-polarised): from 10 s (20 atoms, 256 k-points, light settings) to 5.0 min (80 atoms, 128 k-points) on 16 vCPUs (AMD EPYC), summing to 15 min.", "r²SCAN+U search for the lowest filling of the orbitals, 3 runs (20 atoms, 3×3×3 k-mesh, spin-polarised, light settings): 17 to 32 s each on 4 vCPUs (AMD EPYC), summing to 76 s.", "r²SCAN+U relaxation, 4 runs (spin-polarised): from 16 s (20 atoms, 6×6×6 k-mesh, 5 steps) to 3.6 min (40 atoms, 96 k-points, 9 steps) on 16 vCPUs (AMD EPYC), summing to 7.2 min.", "r²SCAN+U single point with band energies, 2 runs (20 atoms, 8×8×8 k-mesh, spin-polarised): 16 s (bands at 16 k-points) and 31 s (bands at 90 k-points) on 16 vCPUs (AMD EPYC).", "Together these used 6.9 vCPU-hours."]}}